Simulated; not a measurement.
{"formula": "Mn(SO4)2", "space_group": "C2/m", "property": "phonon spectrum", "method": {"name": "harmonic phonons by finite displacements in r²SCAN+U+rVV10", "program": "Our DFT code for the forces and phonopy 4.13 for the interpolation, with our own scripts for the force constants and sums", "known_error": "In our tests of r²SCAN, 11 of 136 crystals with a measured structure had an imaginary mode, and in 7 crystals whose lowest mode was at 20i to 73i cm⁻¹, VASP's lay within 9 cm⁻¹ of it."}, "notes": ["The force constants are from frozen waves at 6 distinct wavevectors, on a superlattice that is at least 8 Å across. One further wave was calculated apart, and the interpolation doesn't use it.", "The LO–TO splitting is from Born charges and ε∞ found by perturbation theory in our DFT code with PBEsol+U, on the crystal as relaxed in PBEsol+U, with a U of 3.9 eV on Mn, so the longitudinal modes and the highest frequency are less sure than the rest.", "The optical frequencies at Γ are without the shift of the longitudinal modes.", "The dispersion's lines are in the reciprocal axes of the conventional cell, and run from Γ up to the wave that doubles the primitive cell. A point with * is interpolated, which is least sure for the lowest branches, and can make a real mode imaginary. At ζ = 0 the longitudinal modes have their shift for that direction. On a superlattice under 10 Å across, a low mode with * can be off by half or more, as one was in our test of HfVGe. Here the interpolation may well make the lowest modes too soft.", "Wavevectors q are in the reciprocal axes of the conventional cell.", "The remaining notes are on the crystal's structure and ground state.", "In our tests on oxides, the gap in r²SCAN with a U missed measured ones by 0.5 eV on average, and was about as often too wide as too narrow.", "r²SCAN+U+rVV10 can choose the wrong magnetic order, or give one to a crystal that really has none."], "caution": "Some of these results are doubtful; see the notes after them.", "structure": {"cell": {"a": 9.196, "b": 6.656, "c": 4.486, "beta": 98.91}, "sites": [["Mn", "2a", 0, 0, 0], ["S", "4i", 0.1954, 0, 0.6547], ["O", "4i", 0.1641, 0, 0.3171], ["O", "4i", 0.3498, 0, 0.7463], ["O", "8j", 0.1126, 0.1724, 0.777]], "relaxed_in": "r²SCAN+U+rVV10 (U = 1.7 eV on Mn)", "starting_structure": "a calculated one from the Alexandria database"}, "values": {"has_imaginary_modes": null, "highest_frequency_cm-1": 1381, "optical_frequencies_at_gamma_cm-1": [82, 131, 172, 211, 220, 241, 243, 279, 322, 322, 357, 367, 389, 475, 536, 539, 567, 576, 586, 595, 644, 671, 914, 922, 922, 937, 993, 1021, 1343, 1345], "highest_longitudinal_frequency_at_gamma_cm-1": 1380, "frequencies_at_zone_boundary_cm-1": {"q = (1/2, 1/2, 0)": [24, 43, 68, 68, 135, 173, 208, 226, 237, 241, 279, 322, 323, 357, 367, 388, 478, 539, 540, 568, 579, 592, 596, 655, 670, 918, 922, 933, 934, 996, 1021, 1349, 1355], "q = (1, 0, 0)": [45, 54, 64, 83, 139, 172, 206, 230, 233, 237, 281, 322, 323, 357, 364, 388, 480, 536, 544, 569, 581, 589, 598, 663, 670, 922, 924, 925, 932, 993, 1022, 1337, 1377], "q = (0, 0, 1/2)": [55, 84, 92, 111, 122, 191, 193, 196, 238, 241, 293, 309, 350, 352, 364, 406, 429, 529, 565, 568, 578, 602, 607, 676, 690, 911, 924, 927, 939, 997, 1137, 1343, 1344], "q = (1/2, 1/2, 1/2)": [74, 92, 96, 112, 119, 193, 193, 198, 234, 245, 293, 309, 350, 352, 372, 398, 426, 527, 560, 570, 584, 596, 606, 664, 696, 912, 924, 926, 942, 1006, 1113, 1346, 1348], "q = (1, 0, 1/2)": [95, 97, 100, 111, 116, 191, 194, 200, 230, 248, 295, 307, 346, 354, 380, 390, 425, 525, 554, 572, 589, 593, 602, 657, 701, 913, 924, 928, 940, 1011, 1096, 1350, 1351]}, "dispersion_cm-1": {"(ζ, 0, 0)": {"ζ = 0": [0, 0, 0, 82, 131, 172, 211, 220, 241, 243, 279, 322, 323, 357, 367, 389, 479, 536, 541, 567, 586, 588, 595, 653, 671, 914, 922, 926, 937, 1003, 1021, 1343, 1375], "ζ = 1/2*": [30, 32, 51, 83, 134, 173, 209, 224, 237, 241, 281, 322, 323, 355, 366, 388, 478, 538, 543, 568, 584, 588, 597, 658, 671, 917, 921, 927, 935, 998, 1022, 1340, 1376], "ζ = 1": [45, 54, 64, 83, 139, 172, 206, 230, 233, 237, 281, 322, 323, 357, 364, 388, 480, 536, 544, 569, 581, 589, 598, 663, 670, 922, 924, 925, 932, 993, 1022, 1337, 1377]}, "(0, ζ, 0)": {"ζ = 0": [0, 0, 0, 82, 134, 172, 211, 220, 242, 243, 279, 322, 322, 357, 367, 389, 475, 536, 539, 567, 576, 594, 595, 644, 671, 922, 922, 937, 937, 993, 1021, 1343, 1345], "ζ = 1/2*": [12, 50, 60, 70, 137, 173, 207, 225, 238, 240, 279, 321, 323, 359, 366, 389, 477, 538, 539, 568, 574, 593, 597, 653, 671, 922, 922, 933, 937, 992, 1021, 1338, 1357], "ζ = 1": [45, 54, 64, 83, 139, 172, 206, 230, 233, 237, 281, 322, 323, 357, 364, 388, 480, 536, 544, 569, 581, 589, 598, 663, 670, 922, 924, 925, 932, 993, 1022, 1337, 1377]}, "(0, 0, ζ)": {"ζ = 0": [0, 0, 0, 82, 131, 172, 211, 220, 241, 250, 279, 322, 357, 367, 389, 396, 478, 536, 541, 567, 586, 595, 604, 671, 703, 914, 922, 927, 937, 1021, 1145, 1343, 1346], "ζ = 1/4*": [10, 40, 86, 113, 121, 180, 187, 213, 218, 248, 286, 337, 357, 365, 368, 399, 441, 535, 560, 575, 580, 599, 602, 666, 705, 913, 919, 930, 938, 1009, 1144, 1344, 1345], "ζ = 1/2": [55, 84, 92, 111, 122, 191, 193, 196, 238, 241, 293, 309, 350, 352, 364, 406, 429, 529, 565, 568, 578, 602, 607, 676, 690, 911, 924, 927, 939, 997, 1137, 1343, 1344]}}, "density_of_states": {"bin_width_cm-1": 100, "percent_of_modes": [10, 10, 13, 15, 3, 17, 6, 2, 0, 13, 4, 1, 0, 6], "percent_imaginary": 0.6}, "mean_frequency_cm-1": null, "zero_point_energy_meV_per_atom": null, "vibrational_entropy_J_per_K_mol_atoms": null, "isochoric_heat_capacity_J_per_K_mol_atoms": null}, "ground_state": {"method": "r²SCAN+U+rVV10", "program": "our DFT code", "energy_above_hull_meV_per_atom": 63, "magnetic_order": "antiferromagnetic"}, "notes_on_the_results": {"notes": ["It isn't settled whether any mode is imaginary. Although no mode is imaginary at the wavevectors that were calculated, the interpolation makes 0.6% of the modes between them imaginary, down to 35i cm⁻¹. Calculated directly at q = (0, 0, 1/6), where it gave 35i, the lowest mode is 24 cm⁻¹. At its other dips, calculated directly, the lowest mode is 47 cm⁻¹ at q = (0, 2/5, 1/5). The interpolation dips at q = (1/2, 1/2, −1/6) too, where there is no direct result.", "The zone's boundary is listed only where a wave doubles the cell. The softest mode there has 51% of its kinetic energy on O, 26% on S and 23% on Mn.", "The sums over the modes don't count as values, since they need every mode to be real, which is in doubt. With every imaginary mode, which is 0.6% of all, taken as a real one of the same size, the sums over the zone give a mean frequency of 524 cm⁻¹, a zero-point energy of 97.4 meV per atom, and at 298 K an entropy of 16.4 and a heat capacity of 15.5 J/(K·mol of atoms). The lowest gap in the spectrum runs from 251 to 278 cm⁻¹.", "The forces are those of its calculated antiferromagnetic order at 0 K.", "The remaining notes are on the crystal's structure and ground state.", "The crystal's relaxation moved far from the starting structure."]}, "run_times": {"this_property": ["Our DFT code, r²SCAN+U+rVV10 single point, 120 runs (spin-polarised): from 13 s (22 atoms, 96 k-points) to 1.9 min (110 atoms, 24 k-points) on 16 vCPUs (AMD EPYC), summing to 95 min.", "Our DFT code, PBEsol+U single point (22 atoms, 32 k-points, spin-polarised): 12 s on 4 vCPUs (AMD EPYC).", "Our DFT code, PBEsol+U relaxation, 3 runs (22 atoms, spin-polarised): from 10 s (30 k-points, 2 steps) to 28 s (32 k-points, 20 steps) on 16 vCPUs (AMD EPYC), summing to 52 s.", "Our DFT code, PBEsol+U single point with band energies, 2 runs (22 atoms, 108 k-points, spin-polarised): 12 s (bands at 10 k-points) and 21 s (bands at 74 k-points) on 16 vCPUs (AMD EPYC).", "Our DFT code, PBEsol+U DFPT permittivity and Born charges with their ground state (22 atoms, 50 k-points, further k-points of its own for the field's response, spin-polarised): 32 s on 16 vCPUs (AMD EPYC).", "phonopy, phonon spectrum and thermal properties from given force constants (11 atoms): 4 s on 4 vCPUs (AMD EPYC).", "phonopy, phonon density of states from given force constants (11 atoms): 3 s on 4 vCPUs (AMD EPYC).", "phonopy, phonon dispersion from given force constants (11 atoms): 2 s on 4 vCPUs (AMD EPYC).", "Together these used 26 vCPU-hours."]}}